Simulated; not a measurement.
{"formula": "N2O4", "space_group": "Im-3", "property": "orbital make-up of the electronic states", "method": {"name": "r²SCAN+rVV10, with Löwdin's projections of the states", "program": "our DFT code", "known_error": "In our tests on 61 crystals, our DFT code and VASP agreed within 0.05 eV on a centre and 1 point on a share nine times in ten, but another choice of orbitals often changes a share by 10 to 60% of itself, and typically moves a centre by 0.1 eV, or by 0.3 for an early metal's d and 0.7 for a metal's p."}, "notes": ["Our DFT code projects the states on free atoms' orbitals, made orthogonal by Löwdin's method, and our own script averages over energy, so counts and shares are approximate.", "A shell's centre is the mean energy of the middle 80% of its filled states, over all its element's atoms, and its marks are the means around their 10% and 90% points. Its count includes its share of the bonds, so a formally empty shell has one too.", "What a shell has below the lowest energy that is counted, as in the 2s bands of N, O and F, is left out, so its count can be short.", "Energies are from the valence-band top, and states are counted down to −12 eV. A shell may have gaps between its marks, so its centre is a mean and needn't be a level. Weight in a distant band can pull a mark far out, and the centre too.", "The shares of the highest filled and the lowest empty state are means over any states that are degenerate with them. Those within 0.3 eV can differ, since a flatter band nearby can outweigh that state.", "The rest of the states lies in shells that aren't named, such as most elements' outer s, or in no orbital, as between the atoms.", "The remaining notes are on the crystal's structure and ground state.", "In a crystal of molecules, the gap in r²SCAN+rVV10 was typically 35 to 45% narrower than by G₀W₀ in our tests."], "values": {"filled_shells": {"N 2p": {"electrons_per_atom": 2.0, "centre_eV": -7.31, "lower_mark_eV": -8.9, "upper_mark_eV": -3.9}, "O 2p": {"electrons_per_atom": 4.2, "centre_eV": -4.12, "lower_mark_eV": -8.6, "upper_mark_eV": -0.9}}, "shares_within_0.3_eV_of_the_valence_band_top_percent": {"O 2p": 80, "N 2p": 12, "the rest": 8}, "shares_within_0.3_eV_of_the_conduction_band_bottom_percent": {"O 2p": 58, "N 2p": 39, "the rest": 2}, "shares_of_the_highest_filled_state_percent": {"O 2p": 79, "N 2p": 13, "the rest": 8}, "shares_of_the_lowest_empty_state_percent": {"O 2p": 58, "N 2p": 38, "the rest": 4}}, "structure": {"cell": {"a": 7.6}, "sites": [["N", "12d", 0.3821, 0, 0], ["O", "24g", 0, 0.144, 0.3219]], "relaxed_in": "r²SCAN+rVV10", "starting_structure": "a measured one from the Crystallography Open Database"}, "ground_state": {"method": "r²SCAN+rVV10", "program": "our DFT code", "energy_above_hull_meV_per_atom": 0, "magnetic_order": "none"}, "notes_on_the_results": {"notes": ["The remaining notes are on the crystal's structure and ground state.", "Its volume ends 6% smaller than in the measured structure from which it began. The calculation leaves out thermal and zero-point expansion."]}, "run_times": {"this_property": ["Our DFT code, r²SCAN+rVV10 single point with density of states (18 atoms, 5×5×5 k-mesh, 11×11×11 k-mesh for the density of states): 20 s on 16 vCPUs (Intel Xeon)."]}}